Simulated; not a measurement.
{"formula": "LiCuPu2O2Se2", "space_group": "P-4m2", "property": "refractive index and optical absorption", "method": {"name": "r²SCAN by independent particles, moved to HSE06's gap, without excitons, local fields, phonons or spin–orbit coupling", "program": "dft", "known_error": "We have no test on magnets, and in our tests on 54 other crystals with direct gaps over 1.2 eV, it missed the refractive index measured below the gap by 3% on average."}, "notes": ["Spin–orbit coupling, which is left out, splits a partly filled f shell, and may change the gap and this spectrum markedly.", "The onsets share the error of HSE06's gap. We have no test on such magnets, and in our tests on four magnetic dioxides of actinides HSE06 missed the measured gap by 0.3 eV on average.", "The remaining notes are on the crystal's structure and ground state.", "A partly filled 5f shell has several states in r²SCAN, and a calculation can end in one that is up to 0.1 eV per atom above the lowest, with another gap and another ranking of the magnetic orders.", "r²SCAN puts the filled 5f levels of plutonium too high and the empty ones too low, so the real gap may be much wider than r²SCAN's.", "r²SCAN can choose the wrong magnetic order, or give one to a crystal that really has none."], "caution": "Some of these results are doubtful; see the notes after them.", "values": {"refractive_index_at_long_wavelengths": 2.75, "electronic_permittivity": 7.54, "refractive_index_at_589_nm": 4.07, "refractive_index_at_589_nm_by_polarisation": {"across c": 4.13, "along c": 3.95}, "birefringence_at_long_wavelengths": 0.083, "birefringence_at_589_nm": 0.174, "abbe_number": null, "onset_of_direct_absorption_at_1_per_μm_eV": 1.96, "onset_above_band_gap_eV": 0.02, "onset_of_direct_absorption_at_10_per_μm_eV": 1.99, "direct_absorption_at_589_nm_per_μm": 22, "efficiency_of_an_ideal_solar_cell_0.5_μm_thick_by_direct_absorption_percent": 23.3}, "structure": {"cell": {"a": 3.967, "c": 8.818}, "sites": [["Li", "1a", 0, 0, 0], ["Cu", "1b", 0.5, 0.5, 0], ["Pu", "2g", 0, 0.5, 0.3612], ["O", "1c", 0.5, 0.5, 0.5], ["O", "1d", 0, 0, 0.5], ["Se", "2g", 0, 0.5, 0.8282]], "relaxed_in": "r²SCAN", "starting_structure": "a calculated one from the Open Quantum Materials Database"}, "ground_state": {"method": "r²SCAN", "program": "dft", "energy_above_hull_meV_per_atom": 10, "magnetic_order": "ferromagnetic", "kind_of_order_is_decided_in_this_method": false}, "notes_on_the_results": {"notes": ["Every transition is moved up by 1.71 eV, which makes the least direct gap 1.96 eV, as in HSE06. The band gap in HSE06 is 1.94 eV, and without phonons nothing is absorbed between the two. The calculated cell, of 32 atoms, is nearly 4 copies of a smaller one, whose bands it folds together, so the least direct gap here may be an indirect gap of that smaller cell.", "The transition across r²SCAN's least direct gap is weak: its Kane energy 2|p|²/m is 0.02 eV, as a mean over polarisations (0.00 across c and 0.05 along c). The first transition at that point whose mean Kane energy is 1 eV or more lies 1.76 eV higher. But absorption is strong just above that gap, so the transition across the least direct gap doesn't describe the edge.", "Up to 9 eV, the mean ε₂, smoothed by 0.1 eV, has peaks of 9.2 at 2.2 eV, 6.3 at 6.0 eV and 8.2 at 8.0 eV.", "Light of 589 nm lies above the direct gap, so the index there is the real part of a complex one, which we haven't tested and which can change fast with the wavelength. The mean index doesn't rise from 656 nm to 486, where it is 3.50 and 2.21, so it has no Abbe number.", "Sunlight (AM1.5G) offers 16.0 mA/cm² above the band gap of 1.94 eV, of which a film 500 nm thick on a mirror, with no reflection at its front, absorbs 15.4. With only the radiative loss of a perfect absorber with that gap, a film's efficiency would be 23.3%. That is as uncertain as the absorption near the edge.", "The shift exceeds the gap that it corrects, so the strength of the absorption near the edge is uncertain. Where that absorption is strong, the index is uncertain too, even at long wavelengths. In a magnet one shift for all transitions is crude, and those within an ion's own shell, which colour many such crystals, are missing. Its magnetic order, with its orbitals, has less symmetry than the given structure, and so adds to any difference between polarisations. Domains, or warmth, would average that part out. With Pu, spin–orbit coupling could lower the edge by anything from almost nothing to about 1.2 eV, and no value from this spectrum is corrected for that. If p, d or f levels of Pu form a band edge, spin–orbit coupling mixes them, which can brighten a weak or forbidden transition, though not one that parity forbids. r²SCAN misplaces the f levels of Pu, so the transitions from or to them are unreliable.", "The remaining notes are on the crystal's structure and ground state.", "The ground state's moments on plutonium are the spins alone, without the orbital moments that spin–orbit coupling brings. The real moments on plutonium, and their order, may be quite different, or they may vanish.", "The magnetic order is undecided, since an order that lay near or below parallel spins in rougher runs has no final run on this structure.", "A distortion to a lower symmetry shifts atoms by up to 0.01 Å, which is averaged out in the structure that is given.", "The ground state's band edges weren't searched for again with spin–orbit coupling, so its gap with that may be too wide."]}, "run_times": {"this_property": ["HSE06 single point with band energies, 2 runs (32 atoms, 3×3×3 k-mesh, bands at 8 k-points, spin-polarised): 50 to 74 min each on 32 vCPUs (Intel Xeon).", "PBEsol+U single point, 2 runs (32 atoms, 4 k-points, spin-polarised): 2.0 to 12 min each on 4 vCPUs (Intel Xeon).", "PBEsol+U search for the lowest filling of the orbitals (32 atoms, 4 k-points, spin-polarised, light settings): 19 min on 4 vCPUs (Intel Xeon).", "r²SCAN single point with independent-particle optics, 2 runs (32 atoms, 5×5×5 k-mesh, spin-polarised): 10 min (1 k-point for the optics, 134 empty bands) and 63 min (207 empty bands, k·p interpolation between the k-points) on 16 vCPUs (Intel Xeon).", "Together these used 88 vCPU-hours."]}}